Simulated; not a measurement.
{"what": "The least recoil energy that knocks F off a surface, as in sputtering and in the ion step of plasma atomic layer etching", "surface": "a rearranged form of fluorinated wurtzite ZnO(10-10), with F", "kick": "It's given to the F atom, along the outward normal.", "series": "Other records change the material, its ending, the modifier, its coverage, the kicked atoms or the angle.", "method": "Born–Oppenheimer molecular dynamics in plane-wave PAW DFT, with r²SCAN in VASP, a cutoff of 400 eV and no dipole correction. It has Γ alone, Gaussian smearing of 0.08 eV, whose free energy it follows, and the PAW files F, O and Zn.", "search": "The kicked atoms are given one common velocity, and the rest start still, at 0 K. Velocity Verlet moves them on VASP's forces, with no thermostat and a time step that keeps each move under about 0.1 Å. As bonds stretch, the electrons are solved again from spin-polarised starts, and a lower state is taken. A trial near the threshold then goes back to about where that state became the lower. The energy that it still gains is added to the outward motion of the kicked atoms and their ligands. A trial ends once the leading atom has turned back, or has come clear, with whatever it carries, by 2.5 Å more than the covalent radii's sum and at least 4 Å, or by 0.8 Å less once it's over the whole slab and pulled by under 0.2 eV/Å. One that does neither in 1.6 ps or 700 steps, or that nears the slab's next image, counts as not leaving. One that is clear counts as leaving if it has energy to spare. That is its kinetic energy along the normal, less the binding that remains and the numerical drift of the total energy, of which a hot molecule, or one with atoms that weren't kicked, is charged only its rise's share. The binding comes from the slab and the fragment calculated apart, each neutral and as it stands. Kicks are tried until one that takes it off and one that doesn't lie within 6%. That assumes that a stronger kick never does less, which can fail where the atom runs into others or can take them with it. Where that seemed likely, a weaker kick was tried too.", "limits": "This is one site and one direction, and counts only the first flight. What leaves is taken to be neutral, and the electrons stay in their lowest state that was found. Their total spin is free to change, which a real flight may be too quick for, and would then cost more. There are no vibrations, which would spread the threshold, and no spin–orbit coupling, which would lower it for a heavy open-shell atom. It isn't the ion energy at which sputtering begins, since an ion passes on only part of its energy, and that has to be turned outwards.", "check_against_measurements": "Three thresholds in r²SCAN were checked against electron-beam damage. A threshold's largest part is the energy to free an atom, which was checked by 24 elements' cohesive energies, without zero-point or spin–orbit terms. In r²SCAN those are a mean of 0.36 eV (6%) off, and the differences between elements 0.51 eV (25%), of which 94% have the right sign. The three thresholds meet the marks that were set beforehand, and those differences miss theirs, of 20%. Neither check has a surface of this sort, so it's unchecked.", "slab": "Zn₆₄F₃₂O₄₈, over 134 Å². The slab was cut from the bulk crystal, with 4 bilayers, of which the lowest 2 are held. Some of the top layer's O were each exchanged for two F, at places that were sought with the learned potential PET-MAD and ranked in r²SCAN+rVV10. That layer is an oxyfluoride, with about a quarter of the F below the surface. Its back has the same ending, which is held too. All that, and any count in its name, describes the surface as it was first made. A further search with nothing added, on learned potentials and then in DFT, found a rearranged form, which is the start here. Its energy against the first, in eV a cell, is -0.33 in r²SCAN+rVV10, +0.17 in RPBE and -0.14 in rev-vdW-DF2. Back bonds broken: 8 Zn–F and 6 Zn–O. New ones: 7 Zn–O and 8 Zn–F. A real surface needn't have this form. Its lattice is r²SCAN+rVV10's, from our DFT code. Its free atoms were relaxed in r²SCAN in VASP, to a largest force of 0.04 eV/Å.", "threshold_in_r²SCAN": {"eV": 5.73, "between_eV": [5.727, 6.042], "found": "where the spare energy vanishes, by interpolation", "the_F_leaves_just_above_it_as": "F", "ratio_to_the_frozen_removal_energy": 1.03}, "the_kicked_atoms": {"about": "In r²SCAN, before the kick. Bonds are judged by distance, up to 1.25 times the covalent radii's sum, but none is counted between a compound's cations, and only one for an H on a non-metal. Bader's charges scatter by about 0.1 e between like atoms.", "kicked_mass_Da": 19.0, "depth_of_the_F_under_the_highest_atom_Å": 0.0, "bonds_to_the_rest_Å": {"F–Zn": [1.94, 1.95]}, "Bader_charges_e": {"the_kicked_F": -0.74, "mean_of_the_atoms_that_hold_it": {"Zn": 1.42}}, "the_slab's_gap_on_these_k_points_eV": 1.81}, "frozen_removal_energy": {"about": "The energy to take the kicked atoms far away with every atom frozen, theirs and the slab's, as single points on the r²SCAN structure. The slab and the free atoms are each neutral, and each the lowest that a few starting spins led to. The other methods start from r²SCAN's electronic states, and only rVV10 has long-range dispersion. Nothing relaxes, so it's more than a desorption energy.", "eV": {"r²SCAN": 5.56, "r²SCAN+rVV10": 5.59, "PBEsol": 5.54, "RPBE": 4.99, "HSE06": 5.47}, "the_methods": "agree that it costs energy", "spread_eV": 0.61, "spread_%_of_r²SCAN's": 11.0, "moments_in_r²SCAN_μB": {"free F": 1, "the slab that is left": 0.99}}, "trials_in_r²SCAN": [{"kick_eV": 5.727, "outcome": "F comes clear, but would fall back", "after_fs": 66, "steps_calculated": 33, "highest_rise_Å": 2.91, "kinetic_energy_along_the_normal_eV": 0.73, "binding_that_remains_eV": 0.73, "spare_eV": 0.0, "gained_by_changes_of_spin_state_eV": 0.03, "drift_of_the_total_energy_%_of_the_kick": 0.0}, {"kick_eV": 6.042, "outcome": "F leaves", "after_fs": 60, "steps_calculated": 33, "highest_rise_Å": 2.93, "kinetic_energy_along_the_normal_eV": 1.05, "binding_that_remains_eV": 0.73, "spare_eV": 0.31, "gained_by_changes_of_spin_state_eV": 0.03, "drift_of_the_total_energy_%_of_the_kick": 0.2}, {"kick_eV": 8.083, "outcome": "F leaves", "after_fs": 41, "steps_calculated": 32, "highest_rise_Å": 2.86, "kinetic_energy_along_the_normal_eV": 3.12, "binding_that_remains_eV": 0.77, "spare_eV": 2.33, "gained_by_changes_of_spin_state_eV": 0.03, "drift_of_the_total_energy_%_of_the_kick": 0.3}], "the_slowest_flight_that_left": {"about": "In r²SCAN, after the kick of 6.042 eV. The rise, the kinetic energy and the pull are along the normal, for the centre of mass of the kicked atoms with any ligands that hung on them, less any that have broken away. Their moment is that within the PAW spheres, which hold only part of it.", "columns": ["fs", "rise_Å", "kinetic_energy_eV", "the_cell's_potential_energy_eV", "pull_back_eV_per_Å", "moment_μB"], "rows": [[7.07, 0.54, 5.04, 1.02, 2.91, 0.0], [15.2, 1.07, 3.47, 2.54, 2.74, 0.0], [23.36, 1.51, 2.41, 3.53, 2.02, 0.0], [35.31, 2.04, 1.62, 4.27, 1.09, 0.32], [49.54, 2.57, 1.21, 4.66, 0.54, 0.45]], "hardest_pull_eV_per_Å": 3.02, "at_a_rise_of_Å": 0.63, "as_F_comes_clear": {"angle_from_the_normal_deg": 2, "kinetic_energy_of_its_sideways_motion_eV": 0.0, "kinetic_energy_of_the_slab_eV": 0.26, "largest_move_of_an_atom_of_the_slab_Å": 0.47}}, "least_energy_of_a_particle_that_could_give_the_kick": {"about": "By the kinematics of one elastic head-on collision, from the r²SCAN threshold. They hold only for one direct hit from behind the atom, as by an electron that has crossed a thin foil, and aren't thresholds for a plasma's ions.", "an_ion_eV": {"He": 9.96, "Ne": 5.73, "Ar": 6.56, "Kr": 9.5, "Xe": 13.0}, "an_electron_keV": 47.4}, "tests_of_the_method": {"The frozen removal energy in r²SCAN on a shifted 2×2 mesh": {"eV": 5.73, "difference_eV": 0.17, "difference_%": 3.0}}, "structure": {"about": "In Å, with atoms counted from 0.", "cell": [[12.903, 0.0, 0.0], [0.0, 10.392, 0.0], [0.0, 0.0, 26.8]], "symbols": ["F", "F", "F", "F", "F", "F", "F", "F", "Zn", "Zn", "Zn", "Zn", "Zn", "Zn", "Zn", "Zn", "O", "O", "O", "O", "F", "F", "F", "F", "O", "O", "O", "O", "Zn", "Zn", "Zn", "Zn", "Zn", "Zn", "Zn", "Zn", "F", "F", "F", "F", "Zn", "Zn", "Zn", "Zn", "O", "O", "O", "O", "O", "O", "O", "O", "Zn", "Zn", "Zn", "Zn", "Zn", "Zn", "Zn", "Zn", "Zn", "Zn", "Zn", "Zn", "O", "O", "O", "O", "O", "O", "O", "O", "O", "O", "O", "O", "O", "O", "O", "O", "Zn", "Zn", "Zn", "Zn", "Zn", "Zn", "Zn", "Zn", "Zn", "Zn", "Zn", "Zn", "O", "O", "O", "O", "O", "O", "O", "O", "Zn", "Zn", "Zn", "Zn", "F", "F", "F", "Zn", "Zn", "Zn", "Zn", "Zn", "Zn", "Zn", "Zn", "O", "O", "Zn", "Zn", "Zn", "Zn", "Zn", "Zn", "Zn", "Zn", "O", "F", "F", "F", "F", "F", "F", "O", "F", "O", "F", "O", "F", "F", "F", "O", "F", "F", "O"], "positions": [[0.228, 5.084, 2.0], [0.231, 10.291, 2.0], [6.679, 10.28, 2.001], [6.679, 5.086, 2.002], [3.348, 4.795, 2.56], [3.35, 9.99, 2.565], [9.8, 4.792, 2.568], [9.803, 9.985, 2.575], [11.598, 0.092, 3.164], [5.142, 5.278, 3.165], [5.143, 0.086, 3.165], [11.596, 5.282, 3.166], [1.609, 5.006, 3.352], [1.609, 10.204, 3.354], [8.059, 5.004, 3.354], [8.057, 10.197, 3.355], [4.894, 1.881, 3.752], [11.345, 1.885, 3.753], [4.891, 7.072, 3.755], [11.343, 7.074, 3.755], [8.106, 1.809, 3.923], [8.105, 7.008, 3.924], [1.655, 7.01, 3.924], [1.657, 1.815, 3.924], [0.065, 9.74, 4.562], [6.515, 4.541, 4.564], [6.512, 9.736, 4.564], [0.067, 4.546, 4.565], [12.815, 7.821, 4.645], [6.362, 7.818, 4.645], [6.365, 2.623, 4.646], [12.816, 2.628, 4.646], [3.392, 7.582, 4.68], [9.842, 7.583, 4.68], [9.843, 2.387, 4.68], [3.394, 2.386, 4.68], [2.96, 4.326, 4.984], [2.952, 9.521, 4.988], [9.396, 4.321, 4.989], [9.393, 9.515, 4.994], [0.011, 10.362, 6.412], [6.464, 5.165, 6.413], [6.462, 10.361, 6.413], [0.012, 5.168, 6.414], [0.014, 1.943, 6.505], [0.015, 7.14, 6.506], [6.466, 7.138, 6.506], [6.466, 1.941, 6.506], [9.68, 1.92, 6.573], [3.229, 1.921, 6.574], [3.228, 7.118, 6.574], [9.68, 7.115, 6.574], [3.212, 5.186, 6.766], [9.664, 5.185, 6.766], [3.213, 10.382, 6.767], [9.664, 10.382, 6.767], [1.595, 2.583, 7.441], [8.047, 7.78, 7.441], [8.046, 2.583, 7.441], [1.595, 7.781, 7.441], [11.326, 7.766, 7.447], [4.876, 7.765, 7.447], [4.875, 2.57, 7.447], [11.327, 2.569, 7.447], [11.336, 4.541, 7.481], [11.336, 9.738, 7.481], [4.884, 4.542, 7.481], [4.884, 9.737, 7.481], [1.552, 4.545, 7.519], [1.551, 9.742, 7.519], [8.002, 4.544, 7.52], [8.002, 9.741, 7.52], [8.008, 1.959, 9.364], [8.039, 7.165, 9.313], [1.623, 7.173, 9.37], [1.573, 1.948, 9.325], [4.833, 7.181, 9.369], [4.801, 1.895, 9.289], [11.303, 7.165, 9.316], [11.339, 1.948, 9.303], [11.297, 10.384, 9.358], [4.845, 10.299, 9.396], [11.309, 5.191, 9.338], [4.916, 5.208, 9.359], [1.61, 5.198, 9.371], [8.04, 5.191, 9.406], [7.971, 10.375, 9.393], [1.602, 10.371, 9.398], [9.668, 7.86, 10.129], [3.227, 7.73, 10.398], [9.679, 2.581, 10.117], [3.215, 2.616, 10.139], [9.698, 4.523, 10.24], [3.25, 4.572, 10.286], [3.206, 9.713, 10.325], [9.653, 9.807, 10.306], [6.437, 9.776, 10.42], [0.008, 4.47, 10.222], [6.452, 4.491, 10.318], [-0.023, 9.773, 10.357], [0.0, 2.496, 10.408], [6.466, 7.787, 10.373], [6.371, 2.56, 10.279], [-0.008, 7.793, 10.314], [9.629, 6.955, 11.88], [10.309, 1.947, 11.898], [2.822, 1.758, 11.928], [3.426, 10.256, 12.199], [9.684, 4.893, 12.175], [9.577, 10.438, 12.183], [3.419, 5.194, 12.159], [12.801, 0.087, 12.172], [6.444, -0.052, 12.373], [6.452, 5.029, 12.273], [12.879, 5.116, 12.012], [0.045, 2.0, 12.331], [-0.064, 7.07, 12.108], [7.99, 7.27, 13.503], [8.162, 2.787, 13.881], [1.507, 7.582, 13.177], [1.525, 2.472, 13.553], [11.564, 2.881, 13.633], [5.056, 7.717, 13.25], [4.854, 2.762, 13.759], [11.485, 6.854, 13.645], [6.536, 6.995, 12.115], [5.521, 1.858, 11.975], [6.4, 7.35, 14.666], [6.486, 2.164, 14.6], [7.961, 1.284, 12.43], [9.91, 2.291, 14.488], [8.158, 9.241, 12.957], [11.355, 4.801, 13.143], [11.207, 9.734, 12.991], [4.881, 9.634, 13.163], [3.181, 2.124, 14.456], [3.221, 7.162, 12.373], [13.156, 7.325, 14.639], [1.668, 4.439, 12.887], [9.734, 7.126, 14.387], [8.098, 4.497, 13.096], [1.579, 9.652, 12.957], [0.146, 2.753, 14.89], [4.837, 4.522, 13.15]], "held_atoms": [0, 1, 2, 3, 4, 5, 6, 7, 8, 9, 10, 11, 12, 13, 14, 15, 16, 17, 18, 19, 20, 21, 22, 23, 24, 25, 26, 27, 28, 29, 30, 31, 32, 33, 34, 35, 36, 37, 38, 39, 40, 41, 42, 43, 44, 45, 46, 47, 48, 49, 50, 51, 52, 53, 54, 55, 56, 57, 58, 59, 60, 61, 62, 63, 64, 65, 66, 67, 68, 69, 70, 71], "kicked_atoms": [142], "direction_of_the_kick": [0, 0, 1], "moves_of_over_0.2_Å_by_the_end_of_the_trial_at_6.042_eV": {"O 115": [-0.04, -0.04, 0.46], "F 142": [0.0, -0.06, 2.93]}}, "run_times": ["r²SCAN relaxation in VASP (144 atoms): 1,001 s on 32 vCPUs (Intel Xeon).", "single point in VASP (r²SCAN), 7 runs (143 to 144 atoms): 192 to 1,204 s each on 32 vCPUs (AMD EPYC, Intel Xeon).", "single points of a free atom or molecule in VASP, in several spin states (r²SCAN) (1 atoms): 45 s on 16 vCPUs (AMD EPYC).", "a leg of a r²SCAN trajectory in VASP, 9 runs (144 atoms): 2,299 to 7,688 s each on 32 vCPUs (AMD EPYC, Intel Xeon).", "single points in VASP (r²SCAN, r²SCAN+rVV10, PBEsol, RPBE), 2 runs (143 to 144 atoms): 382 to 890 s each on 32 vCPUs (AMD EPYC).", "single points of a free atom or molecule in VASP, in several spin states (r²SCAN, r²SCAN+rVV10, PBEsol, RPBE) (1 atoms): 59 s on 16 vCPUs (AMD EPYC).", "r²SCAN single point in VASP, with Bader's charges by critic2 (144 atoms): 342 s on 32 vCPUs (AMD EPYC).", "single points in VASP (r²SCAN, HSE06), 2 runs (143 to 144 atoms): 1,824 to 3,410 s each on 32 vCPUs (AMD EPYC).", "single points of a free atom or molecule in VASP, in several spin states (r²SCAN, HSE06) (1 atoms): 47 s on 16 vCPUs (AMD EPYC)."]}